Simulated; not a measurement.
{"material": "amorphous SiO₂/largely crystalline HfO₂ with an oxide layer of 75% Ga and 25% W", "family": "dipole layers between amorphous silica and largely crystalline hafnia", "design": {"dopant": "W", "codopant": "Ga", "share": 75}, "added_cations_1e14_per_cm2": {"Ga": 5.44, "W": 1.81}, "method": "Learned potentials made this structure. NEP89 quenched the two films, and PET-MAD relaxed them, and then, with every mass set to 25 u, melted the middle of the stack at 5000 K, held it at 3200 K for 4.5 ps, cooled it to 1400 K in 9 ps and then to 100 K, and relaxed it. r²SCAN at 500 eV (PAW, Γ point, dipole correction) then relaxed it for up to 12 steps, towards 0.12 eV/Å. Atoms tagged 0 stayed where the potentials put them, and those tagged 2 moved as one body. The undoped stacks' and crystalline oxides' values were calculated beforehand in the DFT code, with the same PAW files. A threshold shift is the vacuum step of a blank, which is the same stack with a layer of HfO₂, less this stack's.", "check_against_measurements": "This method missed its check: for six elements, differences between mean shifts were 0.32 V off, where 0.25 was allowed and predicting no change gives 0.44. That supports a large change's direction, and not its size. The other quantities are unchecked. No measured shift was compared for Ga. No measured shift was compared for W.", "limits": "There is no silicon channel, gate metal or fixed charge, and the layer was put at the interface by hand. The potentials have no explicit long-range electrostatics. PET-MAD's energies favour large dipoles more than r²SCAN's do, so it probably exaggerates differences between layers. The slab's free faces can set its gap. The melt's height is fixed by an assumed volume for each oxide, which the added thickness mostly repeats.", "note": "This is one small glass. Its step scatters from glass to glass by 0.6 to 1.2 V, depending on the layer, so only the mean of many is a prediction. A state's shares are as the DFT code divides it among the atoms, and another division would give other shares.", "zero_of_the_shifts": "The blank only adds HfO₂ to HfO₂, which should shift nothing, yet its vacuum step lies 0.26 ± 0.05 V from that of the stack with no layer, for an unknown cause. So the zero of these shifts is unsure by about that much, and those from the blank were mostly more negative than the measured ones.", "threshold_shift_of_all_cells_V": {"mean": 0.185, "standard_error": 0.071, "cells": 127, "mean_from_the_stack_with_no_layer": 0.453}, "r2SCAN": {"vacuum_step_hafnia_less_silica_eV": -1.264, "slab_gap_eV": 3.267, "highest_filled_state_shares": {"O": 0.95, "Si": 0.0, "Hf": 0.04, "W": 0.0, "Ga": 0.0}, "lowest_empty_state_shares": {"O": 0.37, "Si": 0.01, "Hf": 0.01, "W": 0.48, "Ga": 0.14}, "threshold_shift_V": -0.329, "largest_force_left_eV_per_angstrom": 0.066, "dopants": {"Ga": {"effective_coordination_number": 4.28, "oxygen_bond_angstrom": 1.895, "share_of_its_oxygens_on_Si": 0.25, "share_of_its_oxygens_on_Hf": 0.4}, "W": {"effective_coordination_number": 4.13, "oxygen_bond_angstrom": 1.816, "share_of_its_oxygens_on_Si": 0.11, "share_of_its_oxygens_on_Hf": 0.22}}, "Si_O_Si_bridges": 45, "oxygens_on_one_Si": 6, "O_O_bonds": 0}, "structure_from_the_learned_potentials": {"cell_angstrom": [10.5, 10.5, 29.0], "elements": "O O O Si O O Si O O Si Si Si O O Si Si O Si O Si O Si Si Si O O Si O Si O O O Si Si O O Si O O Si O O Si O O O O O O O O O O Si O Si Si O O Si O O O O O O O O Si O O O O O O O Hf Hf Hf Hf Hf Hf O Hf O Hf O O O O Hf O Hf O O O Hf O O Hf O O O O O O Hf Hf O O O O Hf Hf O O O O O O O O O O Hf O O O O O Hf Hf Hf Hf O Hf O Hf O O O O O Hf W O O O Ga Ga O Ga O O Ga O O W O O O O Ga Ga O O O", "tags": "10010000100000111011110111110010001010000100001011110011000110000111010121122221211111121222112222112211111121212121211121222121221122221212122111111111111111111111111", "positions_angstrom": [[9.512, 0.886, 13.527], [1.394, 6.51, 7.344], [8.62, 4.161, 5.086], [0.944, 8.936, 13.829], [8.257, 10.079, 8.626], [5.277, 7.773, 5.558], [3.845, 8.242, 6.126], [9.301, 0.424, 6.524], [4.858, 8.367, 10.029], [4.896, 7.31, 8.836], [1.675, 0.043, 8.712], [8.517, 4.153, 8.214], [9.757, 8.275, 7.258], [2.667, 0.768, 7.675], [8.038, 10.034, 10.244], [6.81, 2.4, 11.046], [5.415, 2.466, 11.912], [6.628, 7.547, 6.412], [4.178, 5.927, 9.421], [2.539, 0.057, 11.735], [3.992, 2.124, 9.78], [7.013, 8.174, 12.26], [4.367, 3.67, 6.129], [4.225, 8.162, 11.509], [9.368, 10.109, 11.216], [9.995, 5.648, 11.784], [10.352, 5.678, 10.214], [1.478, 5.257, 10.099], [2.022, 5.938, 5.961], [6.277, 7.185, 7.979], [7.402, 8.574, 10.714], [3.202, 4.806, 5.994], [3.911, 0.792, 6.664], [8.727, 9.536, 7.175], [6.457, 2.833, 9.487], [3.847, 7.892, 7.73], [9.06, 9.969, 12.809], [3.892, 2.138, 5.706], [4.679, 3.568, 7.718], [0.535, 7.675, 8.064], [0.061, 2.708, 6.255], [7.862, 3.376, 11.754], [7.195, 4.681, 5.757], [7.486, 8.92, 6.344], [1.434, 8.998, 8.308], [0.747, 5.16, 5.244], [8.301, 9.652, 18.385], [3.81, 9.864, 5.883], [10.406, 7.12, 9.458], [7.197, 0.819, 10.795], [5.461, 7.828, 12.469], [2.885, 1.614, 12.126], [7.202, 4.192, 7.294], [10.064, 4.243, 5.906], [7.605, 6.791, 12.919], [3.022, 5.57, 10.568], [5.148, 2.332, 8.647], [7.341, 6.294, 5.695], [0.371, 0.977, 8.511], [3.908, 2.635, 11.323], [2.16, 0.088, 10.2], [2.702, 7.331, 5.372], [9.688, 4.899, 7.357], [8.979, 2.593, 8.331], [5.714, 4.137, 5.279], [10.186, 4.998, 16.505], [3.474, 4.209, 11.364], [8.981, 4.874, 9.628], [9.943, 1.676, 7.379], [3.123, 6.949, 11.498], [5.21, 1.019, 7.66], [3.832, 9.641, 12.0], [10.061, 0.833, 23.914], [1.38, 4.663, 18.544], [10.076, 1.827, 20.101], [1.312, 3.226, 21.898], [3.064, 4.643, 22.379], [1.312, 1.98, 23.486], [8.318, 7.225, 23.489], [10.011, 5.736, 18.559], [6.564, 4.644, 22.378], [8.324, 2.991, 19.805], [8.209, 4.875, 14.293], [8.331, 8.224, 19.787], [4.687, 9.476, 15.109], [3.303, 0.417, 18.482], [8.337, 6.843, 18.254], [8.323, 8.474, 21.906], [6.48, 7.09, 19.893], [1.313, 5.754, 22.099], [10.064, 9.889, 22.392], [1.315, 8.475, 21.906], [1.232, 3.054, 19.789], [8.337, 4.293, 18.205], [10.068, 8.521, 23.868], [3.063, 8.523, 23.862], [8.313, 1.978, 23.484], [3.061, 3.276, 23.854], [0.896, 7.207, 17.835], [6.655, 5.61, 18.421], [10.062, 3.274, 23.859], [4.812, 0.505, 22.095], [10.149, 7.15, 20.032], [4.968, 6.932, 17.762], [6.617, 1.839, 20.23], [3.057, 7.151, 19.615], [4.826, 8.261, 19.745], [3.236, 5.539, 18.428], [4.815, 5.758, 22.091], [1.464, 7.547, 14.43], [6.561, 3.274, 23.85], [3.173, 4.407, 20.227], [3.061, 9.891, 22.388], [6.645, 0.442, 18.755], [3.068, 6.08, 23.907], [6.615, 4.376, 20.172], [8.315, 0.501, 22.1], [9.989, 4.403, 20.218], [8.233, 1.632, 18.267], [2.952, 1.931, 19.765], [3.063, 0.835, 23.91], [10.059, 9.631, 20.223], [1.311, 0.503, 22.101], [4.81, 3.231, 21.895], [6.563, 9.892, 22.387], [5.031, 1.617, 18.332], [6.565, 6.081, 23.906], [6.536, 9.602, 20.288], [8.319, 3.226, 21.898], [8.316, 5.754, 22.095], [9.984, 0.471, 18.567], [4.862, 3.019, 19.801], [4.812, 1.981, 23.48], [4.816, 7.227, 23.485], [10.064, 6.079, 23.911], [10.065, 4.641, 22.383], [1.346, 10.017, 18.438], [1.315, 7.226, 23.49], [4.879, 4.408, 18.291], [6.566, 8.523, 23.859], [8.799, 2.523, 15.623], [4.814, 8.48, 21.903], [6.561, 0.834, 23.908], [1.297, 8.394, 19.67], [10.13, 1.446, 15.18], [0.975, 2.636, 15.178], [1.401, 9.641, 12.428], [9.852, 8.816, 13.61], [8.496, 4.944, 12.488], [2.958, 9.972, 15.648], [3.078, 8.258, 16.518], [1.725, 6.995, 16.154], [9.922, 0.258, 16.452], [6.882, 7.999, 15.852], [1.15, 3.836, 16.683], [4.993, 9.573, 18.181], [6.932, 5.301, 16.357], [5.087, 7.941, 16.033], [1.332, 10.18, 14.826], [0.711, 2.354, 17.881], [3.024, 0.918, 16.648], [3.159, 9.591, 20.223], [7.017, 6.295, 14.745], [8.5, 4.32, 16.101], [4.961, 6.614, 14.883], [2.485, 5.275, 16.431], [7.519, 9.508, 13.071]]}, "structure_after_r2SCAN": {"cell_angstrom": [10.5, 10.5, 29.0], "elements": "O O O Si O O Si O O Si Si Si O O Si Si O Si O Si O Si Si Si O O Si O Si O O O Si Si O O Si O O Si O O Si O O O O O O O O O O Si O Si Si O O Si O O O O O O O O Si O O O O O O O Hf Hf Hf Hf Hf Hf O Hf O Hf O O O O Hf O Hf O O O Hf O O Hf O O O O O O Hf Hf O O O O Hf Hf O O O O O O O O O O Hf O O O O O Hf Hf Hf Hf O Hf O Hf O O O O O Hf W O O O Ga Ga O Ga O O Ga O O W O O O O Ga Ga O O O", "tags": "10010000100000111011110111110010001010000100001011110011000110000111010121122221211111121222112222112211111121212121211121222121221122221212122111111111111111111111111", "positions_angstrom": [[9.748, 0.785, 13.564], [1.394, 6.51, 7.344], [8.62, 4.161, 5.086], [1.18, 8.894, 13.862], [8.257, 10.079, 8.626], [5.277, 7.773, 5.558], [3.845, 8.242, 6.126], [9.301, 0.424, 6.524], [4.906, 8.366, 10.024], [4.896, 7.31, 8.836], [1.675, 0.043, 8.712], [8.517, 4.153, 8.214], [9.757, 8.275, 7.258], [2.667, 0.768, 7.675], [8.119, 10.013, 10.265], [6.856, 2.372, 11.043], [5.457, 2.436, 11.897], [6.628, 7.547, 6.412], [4.208, 5.921, 9.416], [2.618, 0.044, 11.718], [3.999, 2.134, 9.781], [7.132, 8.124, 12.26], [4.367, 3.67, 6.129], [4.318, 8.154, 11.519], [9.468, 10.036, 11.231], [10.107, 5.606, 11.758], [10.406, 5.659, 10.186], [1.54, 5.268, 10.065], [2.022, 5.938, 5.961], [6.277, 7.185, 7.979], [7.472, 8.555, 10.716], [3.202, 4.806, 5.994], [3.911, 0.792, 6.664], [8.727, 9.536, 7.175], [6.474, 2.79, 9.484], [3.847, 7.892, 7.73], [9.264, 9.869, 12.848], [3.892, 2.138, 5.706], [4.679, 3.568, 7.718], [0.535, 7.675, 8.064], [0.061, 2.708, 6.255], [7.894, 3.37, 11.745], [7.195, 4.681, 5.757], [7.486, 8.92, 6.344], [1.434, 8.998, 8.308], [0.747, 5.16, 5.244], [8.828, 9.672, 18.414], [3.81, 9.864, 5.883], [10.422, 7.11, 9.455], [7.3, 0.806, 10.831], [5.568, 7.831, 12.466], [2.932, 1.6, 12.127], [7.202, 4.192, 7.294], [10.064, 4.243, 5.906], [7.71, 6.705, 12.871], [3.072, 5.567, 10.576], [5.148, 2.332, 8.647], [7.341, 6.294, 5.695], [0.371, 0.977, 8.511], [3.947, 2.629, 11.329], [2.194, 0.076, 10.193], [2.702, 7.331, 5.372], [9.688, 4.899, 7.357], [8.979, 2.593, 8.331], [5.714, 4.137, 5.279], [10.677, 4.989, 16.494], [3.517, 4.204, 11.372], [9.002, 4.87, 9.627], [9.943, 1.676, 7.379], [3.213, 6.939, 11.516], [5.21, 1.019, 7.66], [3.924, 9.643, 11.986], [10.596, 0.864, 23.927], [1.88, 4.655, 18.548], [10.613, 1.849, 20.122], [1.846, 3.258, 21.911], [3.599, 4.675, 22.392], [1.846, 2.012, 23.499], [8.852, 7.257, 23.502], [10.522, 5.745, 18.583], [7.098, 4.676, 22.392], [8.847, 3.016, 19.823], [8.595, 4.872, 14.282], [8.853, 8.248, 19.805], [5.045, 9.41, 15.046], [3.821, 0.437, 18.457], [8.852, 6.86, 18.294], [8.858, 8.506, 21.92], [6.98, 7.124, 19.901], [1.848, 5.785, 22.112], [10.599, 9.921, 22.405], [1.85, 8.507, 21.919], [1.761, 3.071, 19.811], [8.844, 4.315, 18.214], [10.602, 8.553, 23.882], [3.598, 8.555, 23.875], [8.848, 2.01, 23.497], [3.596, 3.308, 23.867], [1.421, 7.176, 17.859], [7.152, 5.644, 18.45], [10.597, 3.306, 23.872], [5.347, 0.537, 22.108], [10.672, 7.168, 20.051], [5.438, 6.956, 17.772], [7.129, 1.87, 20.234], [3.568, 7.169, 19.642], [5.332, 8.296, 19.759], [3.717, 5.565, 18.433], [5.35, 5.789, 22.104], [1.769, 7.524, 14.45], [7.095, 3.306, 23.863], [3.682, 4.438, 20.234], [3.596, 9.923, 22.401], [7.166, 0.474, 18.767], [3.603, 6.112, 23.92], [7.141, 4.408, 20.184], [8.85, 0.533, 22.113], [10.51, 4.427, 20.234], [8.764, 1.653, 18.305], [3.476, 1.957, 19.75], [3.597, 0.867, 23.923], [10.588, 9.654, 20.239], [1.845, 0.535, 22.114], [5.345, 3.263, 21.909], [7.097, 9.924, 22.4], [5.542, 1.638, 18.336], [7.099, 6.113, 23.92], [7.046, 9.636, 20.294], [8.853, 3.258, 21.911], [8.85, 5.786, 22.108], [10.518, 0.494, 18.588], [5.372, 3.043, 19.808], [5.346, 2.013, 23.493], [5.351, 7.259, 23.498], [10.598, 6.111, 23.924], [10.599, 4.672, 22.397], [1.862, 10.001, 18.432], [1.849, 7.258, 23.503], [5.374, 4.438, 18.312], [7.1, 8.555, 23.872], [9.184, 2.536, 15.631], [5.349, 8.511, 21.916], [7.095, 0.866, 23.921], [1.814, 8.404, 19.69], [10.478, 1.424, 15.159], [1.347, 2.58, 15.16], [1.506, 9.609, 12.426], [10.078, 8.737, 13.679], [8.615, 4.897, 12.45], [3.312, 9.912, 15.621], [3.5, 8.204, 16.501], [2.151, 6.924, 16.136], [10.347, 0.291, 16.48], [7.29, 8.006, 15.821], [1.626, 3.79, 16.671], [5.495, 9.585, 18.167], [7.422, 5.338, 16.397], [5.504, 7.934, 16.023], [1.664, 10.138, 14.825], [1.248, 2.34, 17.9], [3.511, 0.855, 16.609], [3.689, 9.632, 20.221], [7.378, 6.253, 14.756], [8.974, 4.35, 16.096], [5.373, 6.558, 14.918], [2.953, 5.231, 16.424], [7.723, 9.395, 13.111]]}, "run_times": ["melt and quench of 2 cells with the learned potential PET-MAD, 64 runs (167 atoms): 2,090 to 6,713 s each on 4 vCPUs (AMD EPYC, Intel Xeon).", "r²SCAN relaxation, 127 runs (167 atoms): 114 to 1,337 s each on 16 vCPUs (AMD EPYC, Intel Xeon).", "HSE06 single point, 4 runs (167 atoms): 432 to 1,443 s each on 16 vCPUs (AMD EPYC, Intel Xeon)."]}